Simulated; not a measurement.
{"formula": "La3Ni", "space_group": "Pnma", "property": "relaxed structure and ground state", "method": {"name": "r²SCAN+rVV10", "program": "dft", "in_general": "The crystal is relaxed with density functional theory in a plane-wave PAW code, using r²SCAN+rVV10, with spin. That is r²SCAN, a meta-GGA functional, with the nonlocal rVV10 term for dispersion forces. DFT starts from a learned potential's guess (PET-MAD or PET-OMat) where that lies near the starting structure, and from the starting structure too where the guess goes far. A few collinear magnetic orders are tried wherever a moment survives, and the relaxation keeps the starting symmetry unless such an order lowers it. All this is at 0 K, for perfectly ordered crystals, without zero-point energy, spin–orbit coupling or a Hubbard U."}, "structure": {"cell": {"a": 7.011, "b": 10.107, "c": 6.645}, "sites": [["La", "4c", 0.0332, 0.25, 0.1408], ["La", "8d", 0.1592, 0.0655, 0.6756], ["Ni", "4c", 0.3766, 0.25, 0.93]], "relaxed_in": "r²SCAN+rVV10", "starting_structure": "a calculated one from the Materials Project", "before_relaxation": {"space_group": "Pnma", "cell": {"a": 7.111, "b": 10.253, "c": 6.682}, "sites": [["La", "4c", 0.0423, 0.25, 0.1447], ["La", "8d", 0.1628, 0.0697, 0.6754], ["Ni", "4c", 0.3789, 0.25, 0.9331]]}}, "values": {"volume_Å3_per_atom": 29.43, "density_g_per_cm3": 6.71, "formation_energy_eV_per_atom": -0.157, "cohesive_energy_eV_per_atom": 4.56, "band_gap_eV": 0.0, "magnetic_order": "none"}, "notes_on_the_results": {"notes": ["Relaxed La₃Ni: space group Pnma, 16 atoms in the primitive cell, 29.43 Å³ per atom, 6.71 g/cm³", "Neighbours: La1 has 2 Ni at 2.79 and 3.06 Å (141° apart) and 10 La at 3.67 to 3.86 Å. La2 has 3 Ni (1 at 2.81, 1 at 2.94 and 1 at 3.59 Å, the nearest two 95° apart) and 10 La at 3.49 to 3.86 Å. Ni has 8 La (6 at 2.79 to 3.06 and 2 at 3.59 Å).", "Formation energy: −0.157 eV per atom, from double hcp La (space group P6_3/mmc) and ferromagnetic fcc Ni (space group Fm-3m).", "Cohesive energy: 4.56 eV per atom, from free atoms. The elements' own are La 4.23, Ni 4.91. The calculated values leave out spin–orbit coupling, which lowers the cohesive energy of this crystal by 0.08 eV per atom, to 4.48. That estimate has only the changes in the elements' own cohesive energies.", "Magnetism: no moments. No lower state came from starting with parallel or opposed spins. The first, coarse run had moments, which died in the relaxation.", "Band gap (r²SCAN+rVV10): none, so it is a metal. The density of states at the Fermi level, averaged over about 0.1 eV, is 0.92 per eV per atom."]}, "run_times": {"this_calculation": ["r²SCAN+rVV10 single point, 7 runs (16 atoms, spin-polarised): from 13 s (24 k-points) to 39 s (72 k-points, light settings) on 16 vCPUs (AMD EPYC), summing to 3.1 min.", "r²SCAN+rVV10 single point, 12 runs (16 atoms): from 41 s to 4.7 min (both of those: 72 k-points, spin-polarised, light settings) on 4 vCPUs, summing to 22 min.", "r²SCAN+rVV10 relaxation (16 atoms, 90 k-points, spin-polarised, 9 steps): 2.8 min on 16 vCPUs (AMD EPYC).", "r²SCAN+rVV10 relaxation (16 atoms, 90 k-points, spin-polarised, 9 steps): 4.8 min on 4 vCPUs (Intel Xeon 6975P-C).", "r²SCAN+rVV10 single point with band energies (16 atoms, 96 k-points, bands at 116 k-points): 3.7 min on 4 vCPUs (Intel Xeon Platinum 8259CL).", "Together these used 3.6 vCPU-hours."]}}